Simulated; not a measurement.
{"formula": "Cs3AgHg2Cl8", "space_group": "P-3m1", "property": "orbital make-up of the electronic states", "method": {"name": "r²SCAN+rVV10, with Löwdin's projections of the states", "program": "our DFT code", "known_error": "In our tests on 61 crystals, our DFT code and VASP agreed within 0.05 eV on a centre and 1 point on a share nine times in ten, but another choice of orbitals often changes a share by 10 to 60% of itself, and typically moves a centre by 0.1 eV, or by 0.3 for an early metal's d and 0.7 for a metal's p."}, "notes": ["Our DFT code projects the states on free atoms' orbitals, made orthogonal by Löwdin's method, and our own script averages over energy, so counts and shares are approximate.", "A shell's centre is the mean energy of the middle 80% of its filled states, over all its element's atoms, and its marks are the means around their 10% and 90% points. Its count includes its share of the bonds, so a formally empty shell has one too.", "Energies are from the valence-band top, and states are counted down to −12 eV, or −17 for Cs 5p, Hg 5d and Cl 3p. A shell may have gaps between its marks, so its centre is a mean and needn't be a level. Weight in a distant band can pull a mark far out, and the centre too.", "The shares of the highest filled and the lowest empty state are means over any states that are degenerate with them. Those within 0.3 eV can differ, since a flatter band nearby can outweigh that state.", "The empty d shell of Cs isn't projected on, so the other atoms' shares take in part of that weight.", "These states are calculated without spin–orbit coupling, which would split Cs 5p and Hg 5d.", "The remaining notes are on the crystal's structure and ground state.", "r²SCAN+rVV10 puts Cu's and Ag's filled d levels too high, so such a compound's gap is typically 1 to 2 eV too narrow, and can close."], "caution": "Some of these results are doubtful; see the notes after them.", "structure": {"cell": {"a": 7.286, "c": 9.787}, "sites": [["Cs", "1a", 0, 0, 0], ["Cs", "2d", "1/3", "2/3", 0.3936], ["Ag", "1b", 0, 0, 0.5], ["Hg", "2d", "1/3", "2/3", 0.8128], ["Cl", "2d", "1/3", "2/3", 0.0575], ["Cl", "6i", 0.1602, 0.8398, 0.6798]], "relaxed_in": "r²SCAN+rVV10", "starting_structure": "a calculated one from the Alexandria database"}, "values": {"filled_shells": {"Cs 5p": {"electrons_per_atom": 6.0, "centre_eV": -7.07, "lower_mark_eV": -7.3, "upper_mark_eV": -6.7}, "Ag 4d": {"electrons_per_atom": 9.9, "centre_eV": -1.94, "lower_mark_eV": -3.2, "upper_mark_eV": -0.4}, "Hg 5d": {"electrons_per_atom": 10.0, "centre_eV": -5.97, "lower_mark_eV": -6.3, "upper_mark_eV": -3.9}, "Cl 3p": {"electrons_per_atom": 5.7, "centre_eV": -2.1, "lower_mark_eV": -4.5, "upper_mark_eV": -1.1}}, "shares_within_0.3_eV_of_the_valence_band_top_percent": {"Cl 3p": 53, "Ag 4d": 39, "Hg 5d": 4, "the rest": 3}, "shares_within_0.3_eV_of_the_conduction_band_bottom_percent": {"Cl 3p": 21, "Hg 5d": 1, "the rest": 78}, "shares_of_the_highest_filled_state_percent": {"Cl 3p": 55, "Ag 4d": 38, "Hg 5d": 5, "the rest": 2}, "shares_of_the_lowest_empty_state_percent": {"Cl 3p": 18, "Hg 5d": 1, "the rest": 81}}, "ground_state": {"method": "r²SCAN+rVV10", "program": "our DFT code", "energy_above_hull_meV_per_atom": 32, "magnetic_order": "none"}, "notes_on_the_results": {"notes": ["The highest energy at which Cs 5p holds most of the states is −6.80 eV, and the next band begins 0.45 eV above that.", "The rest of the states lies in shells that aren't named, such as most elements' outer s, or in no orbital, as between the atoms. At the conduction-band bottom it is so large that the named shells are a poor description. Most metals' empty p shells aren't projected on, so their neighbours' counts and shares take in part of that weight."]}, "run_times": {"this_property": ["Our DFT code, r²SCAN+rVV10 single point with density of states (14 atoms, 48 k-points, 486-point k-mesh for the density of states): 14 s on 16 vCPUs (AMD EPYC)."]}}